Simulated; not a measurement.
{"series": "F beside C on the Si site of 4H-SiC in a stack of nitrided SiO₂ on the polar faces of 4H-SiC, by its depth at interface 1, the Si face, (0001), of 4H-SiC under nitrided SiO₂", "what_changes": "its depth, and with it the local bonds and strain, which differ from site to site", "about": "These values are gathered from the members' own records, and the series may have further members that aren't given here. A pair of members is compared in the methods that have both. The methods disagree on it if two put it in opposite orders, each by more than any stated margin, and it's otherwise too close to tell if one is within that margin. Signs are counted likewise. A percentage is null where the mean size is within the margin. Agreement between methods doesn't show that they're right.", "quantities": [{"quantity": "the binding energy against the free atoms or radicals, in eV, with the Fermi level at mid-gap in 4H-SiC", "methods_and_checks": ["Plane-wave PAW DFT, with waves that fade out about a cutoff of 510 eV and end at 561, the one k-point (¼, ¼, ¼) and 0.01 eV of Gaussian smearing. The meta-GGA r²SCAN and the screened hybrid HSE06 each relaxed all the atoms, at a fixed lattice. The learned potential PET-MAD proposed the forms. Each defect is in its lowest held charge, and a group such as OH is whole unless a note says otherwise. A layer's band edges are calculated apart, in the same functional on a k-mesh, and lined up by the potential at its inner atoms. They are the bulk material's, and lack a thin layer's confinement, though a monolayer's are those of the lone sheet. A crystal's have r²SCAN's shift from spin–orbit coupling, which nothing else has, and a glass's lie in the tails of its bands. Against 10 measured activation energies of H₂'s reaction with dangling bonds and of the H's loss, with zero-point terms, HSE06 was 0.35 eV off on average (16% of their size). That missed our marks, but beat predicting no change between like cases. The others' mean misses were: HISS 0.36 eV (17%), r²SCAN 0.39 eV (18%). At the Si and Ge of a channel, its barriers counted from H₂ in the gas were on average 0.33 eV too low (21%), and its energies to free an H atom 0.48 eV too high (18%). Some of the measured barriers count from H₂ dissolved in the oxide, which could move that first error by 0.1 eV (6%) either way. Those are all in Si, SiGe, SiC or SiO₂, and no other material's, passivant's or step's energy was checked. r²SCAN's anharmonic X–H stretches were on average 2.6% from 12 measured ones, some of them on free surfaces. That failed our check, as it did no better between like cases than predicting no change. Against 10 measured levels of dangling bonds at Si and SiC under SiO₂, HSE06 was 0.58 eV off on average (28% of the gap). That failed our check, as it did no better between like cases than predicting no change. On Si its +1/0 levels were on average 0.31 eV too low (28%), and its 0/−1 levels 0.13 eV too high (12%). On SiC those of a C adatom over a second-layer C, which may not be the measured centre, were 2.01 eV too high (62%). On the hollow site, which was tried afterwards, its +1/0 level was 0.43 eV too low (13%), and its 0/−1 level 0.92 eV too high (28%). Against 46 measured levels of main-group defects in bulk crystals, placed in the middle of such stacks' channels, HSE06 gave a value for 43, and was 0.13 eV off on average (7% of the gap). That missed our marks, but beat predicting no change between like cases. Against 24 measured levels of transition metals placed likewise, HSE06 was 0.18 eV off on average (13% of the gap). That passed our check. Against 9 measured levels in insulators, which are less surely assigned, HSE06 gave a value for 7, and was 0.54 eV off on average (8% of the insulator's calculated gap), mostly too low. That missed our marks, but beat predicting no change between like cases. Against 36 measured valence offsets at insulators, HSE06 was 0.73 eV off on average (36% of their size), mostly too low. That missed our marks, but beat predicting no change between like cases. HSE06's isotropic hyperfine couplings were a median of 22% from 9 measured ones. That missed our marks, but beat predicting no change between like cases."], "members": [{"member": "at a depth of 0.7 Å (Si172, which was bonded to three C and one N)", "note": "At mid-gap HSE06 has the charge 0 when bare, and +1 with the passivant.", "HSE06": 4.81, "HISS": 5.1, "r²SCAN": 5.25}, {"member": "at a depth of 3.2 Å (Si136, which was bonded to four C)", "note": "In HSE06's charge +1 the passivant isn't bonded to C284, as it is in the rest. A level between the two sorts moves the passivant, which may have a barrier.", "HSE06": 1.62, "HISS": 1.77, "r²SCAN": 1.97}, {"member": "at a depth of 5.8 Å (Si107, which was bonded to four C)", "note": "At mid-gap HSE06 has the charge 0 when bare, and +1 with the passivant.", "HSE06": -0.17, "HISS": -0.15, "r²SCAN": -0.04}], "agreement": {"margin": 0.05, "all methods": {"on_each_member's_sign": {"agree": 2, "disagree": 0, "too_close_to_tell": 1}, "on_each_pair's_order": {"agree": 3, "disagree": 0}}, "HISS against HSE06": {"on_each_member's_sign": {"agree": 3, "disagree": 0}, "on_each_pair's_order": {"agree": 3, "disagree": 0}, "mean_difference": 0.153, "mean_absolute_difference_as_percent_of_the_mean_size": 7.0, "mean_absolute_difference_in_changes_between_members_as_percent_of_their_mean_size": 5.4}, "r²SCAN against HSE06": {"on_each_member's_sign": {"agree": 2, "disagree": 0, "too_close_to_tell": 1}, "on_each_pair's_order": {"agree": 3, "disagree": 0}, "mean_difference": 0.307, "mean_absolute_difference_as_percent_of_the_mean_size": 13.9, "mean_absolute_difference_in_changes_between_members_as_percent_of_their_mean_size": 6.2}}}, {"quantity": "the energy that passivation takes up, in eV, with atoms exchanged with their elements and the Fermi level at mid-gap in 4H-SiC", "methods_and_checks": ["Plane-wave PAW DFT, with waves that fade out about a cutoff of 510 eV and end at 561, the one k-point (¼, ¼, ¼) and 0.01 eV of Gaussian smearing. The meta-GGA r²SCAN and the screened hybrid HSE06 each relaxed all the atoms, at a fixed lattice. The learned potential PET-MAD proposed the forms. Each defect is in its lowest held charge, and a group such as OH is whole unless a note says otherwise. A layer's band edges are calculated apart, in the same functional on a k-mesh, and lined up by the potential at its inner atoms. They are the bulk material's, and lack a thin layer's confinement, though a monolayer's are those of the lone sheet. A crystal's have r²SCAN's shift from spin–orbit coupling, which nothing else has, and a glass's lie in the tails of its bands. Against 10 measured activation energies of H₂'s reaction with dangling bonds and of the H's loss, with zero-point terms, HSE06 was 0.35 eV off on average (16% of their size). That missed our marks, but beat predicting no change between like cases. The others' mean misses were: HISS 0.36 eV (17%), r²SCAN 0.39 eV (18%). At the Si and Ge of a channel, its barriers counted from H₂ in the gas were on average 0.33 eV too low (21%), and its energies to free an H atom 0.48 eV too high (18%). Some of the measured barriers count from H₂ dissolved in the oxide, which could move that first error by 0.1 eV (6%) either way. Those are all in Si, SiGe, SiC or SiO₂, and no other material's, passivant's or step's energy was checked. r²SCAN's anharmonic X–H stretches were on average 2.6% from 12 measured ones, some of them on free surfaces. That failed our check, as it did no better between like cases than predicting no change. Against 10 measured levels of dangling bonds at Si and SiC under SiO₂, HSE06 was 0.58 eV off on average (28% of the gap). That failed our check, as it did no better between like cases than predicting no change. On Si its +1/0 levels were on average 0.31 eV too low (28%), and its 0/−1 levels 0.13 eV too high (12%). On SiC those of a C adatom over a second-layer C, which may not be the measured centre, were 2.01 eV too high (62%). On the hollow site, which was tried afterwards, its +1/0 level was 0.43 eV too low (13%), and its 0/−1 level 0.92 eV too high (28%). Against 46 measured levels of main-group defects in bulk crystals, placed in the middle of such stacks' channels, HSE06 gave a value for 43, and was 0.13 eV off on average (7% of the gap). That missed our marks, but beat predicting no change between like cases. Against 24 measured levels of transition metals placed likewise, HSE06 was 0.18 eV off on average (13% of the gap). That passed our check. Against 9 measured levels in insulators, which are less surely assigned, HSE06 gave a value for 7, and was 0.54 eV off on average (8% of the insulator's calculated gap), mostly too low. That missed our marks, but beat predicting no change between like cases. Against 36 measured valence offsets at insulators, HSE06 was 0.73 eV off on average (36% of their size), mostly too low. That missed our marks, but beat predicting no change between like cases. HSE06's isotropic hyperfine couplings were a median of 22% from 9 measured ones. That missed our marks, but beat predicting no change between like cases."], "members": [{"member": "at a depth of 0.7 Å (Si172, which was bonded to three C and one N)", "note": "At mid-gap HSE06 has the charge 0 when bare, and +1 with the passivant.", "HSE06": -4.04, "HISS": -4.45, "r²SCAN": -4.39}, {"member": "at a depth of 3.2 Å (Si136, which was bonded to four C)", "note": "In HSE06's charge +1 the passivant isn't bonded to C284, as it is in the rest. A level between the two sorts moves the passivant, which may have a barrier.", "HSE06": -0.85, "HISS": -1.13, "r²SCAN": -1.12}, {"member": "at a depth of 5.8 Å (Si107, which was bonded to four C)", "note": "At mid-gap HSE06 has the charge 0 when bare, and +1 with the passivant.", "HSE06": 0.95, "HISS": 0.8, "r²SCAN": 0.9}], "agreement": {"margin": 0.05, "all methods": {"on_each_member's_sign": {"agree": 3, "disagree": 0}, "on_each_pair's_order": {"agree": 3, "disagree": 0}}, "HISS against HSE06": {"on_each_member's_sign": {"agree": 3, "disagree": 0}, "on_each_pair's_order": {"agree": 3, "disagree": 0}, "mean_difference": -0.28, "mean_absolute_difference_as_percent_of_the_mean_size": 14.4, "mean_absolute_difference_in_changes_between_members_as_percent_of_their_mean_size": 5.2}, "r²SCAN against HSE06": {"on_each_member's_sign": {"agree": 3, "disagree": 0}, "on_each_pair's_order": {"agree": 3, "disagree": 0}, "mean_difference": -0.223, "mean_absolute_difference_as_percent_of_the_mean_size": 11.5, "mean_absolute_difference_in_changes_between_members_as_percent_of_their_mean_size": 6.0}}}, {"quantity": "the level +1/0 with the passivant, in eV over the valence edge of 4H-SiC", "methods_and_checks": ["Plane-wave PAW DFT, with waves that fade out about a cutoff of 510 eV and end at 561, the one k-point (¼, ¼, ¼) and 0.01 eV of Gaussian smearing. The meta-GGA r²SCAN and the screened hybrid HSE06 each relaxed all the atoms, at a fixed lattice. The learned potential PET-MAD proposed the forms. Each defect is in its lowest held charge, and a group such as OH is whole unless a note says otherwise. A layer's band edges are calculated apart, in the same functional on a k-mesh, and lined up by the potential at its inner atoms. They are the bulk material's, and lack a thin layer's confinement, though a monolayer's are those of the lone sheet. A crystal's have r²SCAN's shift from spin–orbit coupling, which nothing else has, and a glass's lie in the tails of its bands. Against 10 measured activation energies of H₂'s reaction with dangling bonds and of the H's loss, with zero-point terms, HSE06 was 0.35 eV off on average (16% of their size). That missed our marks, but beat predicting no change between like cases. The others' mean misses were: HISS 0.36 eV (17%), r²SCAN 0.39 eV (18%). At the Si and Ge of a channel, its barriers counted from H₂ in the gas were on average 0.33 eV too low (21%), and its energies to free an H atom 0.48 eV too high (18%). Some of the measured barriers count from H₂ dissolved in the oxide, which could move that first error by 0.1 eV (6%) either way. Those are all in Si, SiGe, SiC or SiO₂, and no other material's, passivant's or step's energy was checked. r²SCAN's anharmonic X–H stretches were on average 2.6% from 12 measured ones, some of them on free surfaces. That failed our check, as it did no better between like cases than predicting no change. Against 10 measured levels of dangling bonds at Si and SiC under SiO₂, HSE06 was 0.58 eV off on average (28% of the gap). That failed our check, as it did no better between like cases than predicting no change. On Si its +1/0 levels were on average 0.31 eV too low (28%), and its 0/−1 levels 0.13 eV too high (12%). On SiC those of a C adatom over a second-layer C, which may not be the measured centre, were 2.01 eV too high (62%). On the hollow site, which was tried afterwards, its +1/0 level was 0.43 eV too low (13%), and its 0/−1 level 0.92 eV too high (28%). Against 46 measured levels of main-group defects in bulk crystals, placed in the middle of such stacks' channels, HSE06 gave a value for 43, and was 0.13 eV off on average (7% of the gap). That missed our marks, but beat predicting no change between like cases. Against 24 measured levels of transition metals placed likewise, HSE06 was 0.18 eV off on average (13% of the gap). That passed our check. Against 9 measured levels in insulators, which are less surely assigned, HSE06 gave a value for 7, and was 0.54 eV off on average (8% of the insulator's calculated gap), mostly too low. That missed our marks, but beat predicting no change between like cases. Against 36 measured valence offsets at insulators, HSE06 was 0.73 eV off on average (36% of their size), mostly too low. That missed our marks, but beat predicting no change between like cases. HSE06's isotropic hyperfine couplings were a median of 22% from 9 measured ones. That missed our marks, but beat predicting no change between like cases."], "members": [{"member": "at a depth of 0.7 Å (Si172, which was bonded to three C and one N)", "note": "In HSE06 these two charges are never the lowest together.", "HSE06": 1.74, "HISS": 2.04, "TASK": 1.17, "r²SCAN": 1.19}, {"member": "at a depth of 3.2 Å (Si136, which was bonded to four C)", "note": "In HSE06's charge +1 the passivant isn't bonded to C284, as it is in the rest. A level between the two sorts moves the passivant, which may have a barrier.", "HSE06": 0.94, "HISS": 1.13, "TASK": 0.54, "r²SCAN": 0.49}, {"member": "at a depth of 5.8 Å (Si107, which was bonded to four C)", "note": "In HSE06 these two charges are never the lowest together.", "HSE06": 2.04, "HISS": 2.29, "TASK": 1.83, "r²SCAN": 1.62}], "agreement": {"margin": 0.05, "HISS against HSE06": {"on_each_member's_sign": {"agree": 3, "disagree": 0}, "on_each_pair's_order": {"agree": 3, "disagree": 0}, "mean_difference": 0.247, "mean_absolute_difference_as_percent_of_the_mean_size": 15.7, "mean_absolute_difference_in_changes_between_members_as_percent_of_their_mean_size": 10.0}, "TASK against HSE06": {"on_each_member's_sign": {"agree": 3, "disagree": 0}, "on_each_pair's_order": {"agree": 3, "disagree": 0}, "mean_difference": -0.393, "mean_absolute_difference_as_percent_of_the_mean_size": 25.0, "mean_absolute_difference_in_changes_between_members_as_percent_of_their_mean_size": 32.7}, "r²SCAN against HSE06": {"on_each_member's_sign": {"agree": 3, "disagree": 0}, "on_each_pair's_order": {"agree": 3, "disagree": 0}, "mean_difference": -0.473, "mean_absolute_difference_as_percent_of_the_mean_size": 30.1, "mean_absolute_difference_in_changes_between_members_as_percent_of_their_mean_size": 11.8}}}, {"quantity": "the level +1/−1 with the passivant, in eV over the valence edge of 4H-SiC", "methods_and_checks": ["Plane-wave PAW DFT, with waves that fade out about a cutoff of 510 eV and end at 561, the one k-point (¼, ¼, ¼) and 0.01 eV of Gaussian smearing. The meta-GGA r²SCAN and the screened hybrid HSE06 each relaxed all the atoms, at a fixed lattice. The learned potential PET-MAD proposed the forms. Each defect is in its lowest held charge, and a group such as OH is whole unless a note says otherwise. A layer's band edges are calculated apart, in the same functional on a k-mesh, and lined up by the potential at its inner atoms. They are the bulk material's, and lack a thin layer's confinement, though a monolayer's are those of the lone sheet. A crystal's have r²SCAN's shift from spin–orbit coupling, which nothing else has, and a glass's lie in the tails of its bands. Against 10 measured activation energies of H₂'s reaction with dangling bonds and of the H's loss, with zero-point terms, HSE06 was 0.35 eV off on average (16% of their size). That missed our marks, but beat predicting no change between like cases. The others' mean misses were: HISS 0.36 eV (17%), r²SCAN 0.39 eV (18%). At the Si and Ge of a channel, its barriers counted from H₂ in the gas were on average 0.33 eV too low (21%), and its energies to free an H atom 0.48 eV too high (18%). Some of the measured barriers count from H₂ dissolved in the oxide, which could move that first error by 0.1 eV (6%) either way. Those are all in Si, SiGe, SiC or SiO₂, and no other material's, passivant's or step's energy was checked. r²SCAN's anharmonic X–H stretches were on average 2.6% from 12 measured ones, some of them on free surfaces. That failed our check, as it did no better between like cases than predicting no change. Against 10 measured levels of dangling bonds at Si and SiC under SiO₂, HSE06 was 0.58 eV off on average (28% of the gap). That failed our check, as it did no better between like cases than predicting no change. On Si its +1/0 levels were on average 0.31 eV too low (28%), and its 0/−1 levels 0.13 eV too high (12%). On SiC those of a C adatom over a second-layer C, which may not be the measured centre, were 2.01 eV too high (62%). On the hollow site, which was tried afterwards, its +1/0 level was 0.43 eV too low (13%), and its 0/−1 level 0.92 eV too high (28%). Against 46 measured levels of main-group defects in bulk crystals, placed in the middle of such stacks' channels, HSE06 gave a value for 43, and was 0.13 eV off on average (7% of the gap). That missed our marks, but beat predicting no change between like cases. Against 24 measured levels of transition metals placed likewise, HSE06 was 0.18 eV off on average (13% of the gap). That passed our check. Against 9 measured levels in insulators, which are less surely assigned, HSE06 gave a value for 7, and was 0.54 eV off on average (8% of the insulator's calculated gap), mostly too low. That missed our marks, but beat predicting no change between like cases. Against 36 measured valence offsets at insulators, HSE06 was 0.73 eV off on average (36% of their size), mostly too low. That missed our marks, but beat predicting no change between like cases. HSE06's isotropic hyperfine couplings were a median of 22% from 9 measured ones. That missed our marks, but beat predicting no change between like cases."], "members": [{"member": "at a depth of 0.7 Å (Si172, which was bonded to three C and one N)", "HSE06": 1.59, "HISS": 2.02, "TASK": 1.09, "r²SCAN": 1.13}, {"member": "at a depth of 5.8 Å (Si107, which was bonded to four C)", "HSE06": 1.84, "HISS": 2.16, "TASK": 1.58, "r²SCAN": 1.46}], "agreement": {"margin": 0.05, "HISS against HSE06": {"on_each_member's_sign": {"agree": 2, "disagree": 0}, "on_each_pair's_order": {"agree": 1, "disagree": 0}, "mean_difference": 0.375, "mean_absolute_difference_as_percent_of_the_mean_size": 21.9, "mean_absolute_difference_in_changes_between_members_as_percent_of_their_mean_size": 44.0}, "TASK against HSE06": {"on_each_member's_sign": {"agree": 2, "disagree": 0}, "on_each_pair's_order": {"agree": 1, "disagree": 0}, "mean_difference": -0.38, "mean_absolute_difference_as_percent_of_the_mean_size": 22.2, "mean_absolute_difference_in_changes_between_members_as_percent_of_their_mean_size": 96.0}, "r²SCAN against HSE06": {"on_each_member's_sign": {"agree": 2, "disagree": 0}, "on_each_pair's_order": {"agree": 1, "disagree": 0}, "mean_difference": -0.42, "mean_absolute_difference_as_percent_of_the_mean_size": 24.5, "mean_absolute_difference_in_changes_between_members_as_percent_of_their_mean_size": 32.0}}}, {"quantity": "the level 0/−1 with the passivant, in eV over the valence edge of 4H-SiC", "methods_and_checks": ["Plane-wave PAW DFT, with waves that fade out about a cutoff of 510 eV and end at 561, the one k-point (¼, ¼, ¼) and 0.01 eV of Gaussian smearing. The meta-GGA r²SCAN and the screened hybrid HSE06 each relaxed all the atoms, at a fixed lattice. The learned potential PET-MAD proposed the forms. Each defect is in its lowest held charge, and a group such as OH is whole unless a note says otherwise. A layer's band edges are calculated apart, in the same functional on a k-mesh, and lined up by the potential at its inner atoms. They are the bulk material's, and lack a thin layer's confinement, though a monolayer's are those of the lone sheet. A crystal's have r²SCAN's shift from spin–orbit coupling, which nothing else has, and a glass's lie in the tails of its bands. Against 10 measured activation energies of H₂'s reaction with dangling bonds and of the H's loss, with zero-point terms, HSE06 was 0.35 eV off on average (16% of their size). That missed our marks, but beat predicting no change between like cases. The others' mean misses were: HISS 0.36 eV (17%), r²SCAN 0.39 eV (18%). At the Si and Ge of a channel, its barriers counted from H₂ in the gas were on average 0.33 eV too low (21%), and its energies to free an H atom 0.48 eV too high (18%). Some of the measured barriers count from H₂ dissolved in the oxide, which could move that first error by 0.1 eV (6%) either way. Those are all in Si, SiGe, SiC or SiO₂, and no other material's, passivant's or step's energy was checked. r²SCAN's anharmonic X–H stretches were on average 2.6% from 12 measured ones, some of them on free surfaces. That failed our check, as it did no better between like cases than predicting no change. Against 10 measured levels of dangling bonds at Si and SiC under SiO₂, HSE06 was 0.58 eV off on average (28% of the gap). That failed our check, as it did no better between like cases than predicting no change. On Si its +1/0 levels were on average 0.31 eV too low (28%), and its 0/−1 levels 0.13 eV too high (12%). On SiC those of a C adatom over a second-layer C, which may not be the measured centre, were 2.01 eV too high (62%). On the hollow site, which was tried afterwards, its +1/0 level was 0.43 eV too low (13%), and its 0/−1 level 0.92 eV too high (28%). Against 46 measured levels of main-group defects in bulk crystals, placed in the middle of such stacks' channels, HSE06 gave a value for 43, and was 0.13 eV off on average (7% of the gap). That missed our marks, but beat predicting no change between like cases. Against 24 measured levels of transition metals placed likewise, HSE06 was 0.18 eV off on average (13% of the gap). That passed our check. Against 9 measured levels in insulators, which are less surely assigned, HSE06 gave a value for 7, and was 0.54 eV off on average (8% of the insulator's calculated gap), mostly too low. That missed our marks, but beat predicting no change between like cases. Against 36 measured valence offsets at insulators, HSE06 was 0.73 eV off on average (36% of their size), mostly too low. That missed our marks, but beat predicting no change between like cases. HSE06's isotropic hyperfine couplings were a median of 22% from 9 measured ones. That missed our marks, but beat predicting no change between like cases."], "members": [{"member": "at a depth of 0.7 Å (Si172, which was bonded to three C and one N)", "note": "In HSE06 these two charges are never the lowest together.", "HSE06": 1.44, "HISS": 1.99, "TASK": 1.01, "r²SCAN": 1.07}, {"member": "at a depth of 3.2 Å (Si136, which was bonded to four C)", "note": "In HSE06's charge +1 the passivant isn't bonded to C284, as it is in the rest. A level between the two sorts moves the passivant, which may have a barrier.", "HSE06": 2.45, "HISS": 2.98, "TASK": 2.09, "r²SCAN": 2.06}, {"member": "at a depth of 5.8 Å (Si107, which was bonded to four C)", "note": "In HSE06 these two charges are never the lowest together.", "HSE06": 1.64, "HISS": 2.03, "TASK": 1.33, "r²SCAN": 1.29}], "agreement": {"margin": 0.05, "HISS against HSE06": {"on_each_member's_sign": {"agree": 3, "disagree": 0}, "on_each_pair's_order": {"agree": 2, "disagree": 0, "too_close_to_tell": 1}, "mean_difference": 0.49, "mean_absolute_difference_as_percent_of_the_mean_size": 26.6, "mean_absolute_difference_in_changes_between_members_as_percent_of_their_mean_size": 15.8}, "TASK against HSE06": {"on_each_member's_sign": {"agree": 3, "disagree": 0}, "on_each_pair's_order": {"agree": 3, "disagree": 0}, "mean_difference": -0.367, "mean_absolute_difference_as_percent_of_the_mean_size": 19.9, "mean_absolute_difference_in_changes_between_members_as_percent_of_their_mean_size": 11.9}, "r²SCAN against HSE06": {"on_each_member's_sign": {"agree": 3, "disagree": 0}, "on_each_pair's_order": {"agree": 3, "disagree": 0}, "mean_difference": -0.37, "mean_absolute_difference_as_percent_of_the_mean_size": 20.1, "mean_absolute_difference_in_changes_between_members_as_percent_of_their_mean_size": 4.0}}}]}